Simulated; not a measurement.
{"formula": "BaSb2O6", "space_group": "P-31m", "property": "point defect", "of": {"defect": "Mo on Sb's site"}, "method": {"name": "HSE06 supercell at one k-point, with the atoms held where r²SCAN left them after a search in PBEsol, and corrected for its size, with a higher spin's energy counted from its closed shell's by a second code", "program": "VASP 6.6.1, with our DFT code for the band gap and the permittivities, our DFT code for the energy of a higher spin against its closed shell, and pydefect 0.10.1 for the correction", "known_error": "Twenty donors' levels were 0.13 eV from measured ones on average, but the eight deeper than 0.1 eV were 0.3 off and the worst 1.2. None of those checks against measurement had a state whose energy was counted from its closed shell's by a second code, as one is here."}, "notes": ["Charges from +1 to −1 were calculated, in a supercell of 72 atoms whose images lie 10.6 Å apart. There, at one mean-value k-point, away from Γ, VASP relaxed nine defect structures with PBEsol, and then, with r²SCAN, the best at each charge that the defect held. A relaxation stops, often at its first step in the second functional, once it is predicted to gain under 4 meV more in the first or 8 meV in the second, and that gain is counted. One that runs out of steps may have up to 50 meV left. The size correction (after Kumagai and Oba) uses a static permittivity of 7.7 to 10.1 by axis.", "Where Mo has a partly filled d or f shell, its levels are less sure, since its structures and spins come from semilocal functionals, and a hybrid too can misplace such a shell.", "The remaining notes are on the crystal's structure and ground state.", "The gap in r²SCAN is typically 20 to 30% too narrow, by our tests."], "caution": "Some of these results are doubtful; see the notes after them.", "values": {"host_band_gap_eV": 4.83, "stable_charges": [1, 0, -1], "transition_levels": [{"charges": "+1/0", "above_valence_band_eV": 2.77, "below_conduction_band_eV": 2.06}, {"charges": "0/-1", "above_valence_band_eV": 4.39, "below_conduction_band_eV": 0.44}]}, "structure": {"cell": {"a": 5.323, "c": 5.808}, "sites": [["Ba", "1a", 0, 0, 0], ["Sb", "2d", "1/3", "2/3", 0.5], ["O", "6k", 0.3851, 0, 0.6928]], "relaxed_in": "r²SCAN", "starting_structure": "a measured one from the Crystallography Open Database"}, "ground_state": {"method": "r²SCAN", "program": "our DFT code", "energy_above_hull_meV_per_atom": 0, "magnetic_order": "none"}, "notes_on_the_results": {"notes": ["VASP then ran HSE06 on three of the defect's structures and on the perfect cell, with the atoms held. Those are the states that were stable in r²SCAN or might become so, with any other spin that lay lowest in PBEsol but that neither of the two could hold, and the hybrid hasn't tested any other charge. The valence-band top is the perfect cell's highest level, moved by r²SCAN's step from its k-point to the true top, and the gap of 4.8 eV is HSE06's by our DFT code. These values leave out spin–orbit coupling, which hardly changes the ground state's gap.", "As the Fermi level rises through the gap, the defect's charge goes from +1 to 0, then −1. (+1/0) lies 2.77 eV above the valence-band top and 2.06 eV below the conduction-band bottom. (0/−1) lies 4.39 eV above the valence-band top and 0.44 eV below the conduction-band bottom.", "At a charge of +1, it has 6 O at 1.93 Å, where Sb had 6 O at 2.00 Å. At a charge of 0, with one unpaired electron and 89% of the atoms' spin on one Mo, it has 6 O at 1.97 Å, where Sb had 6 O at 2.00 Å. At a charge of −1, with two unpaired electrons and 79% of the atoms' spin on one Mo, it has 6 O at 1.99 to 2.09 Å, where Sb had 6 O at 2.00 Å.", "Where a closed shell's last filled and first empty orbitals lay close in energy and were at least partly localised, our DFT code relaxed it in r²SCAN both without spin and as a triplet. For the charge of −1, where they lay 0.43 eV apart, the triplet was then relaxed in VASP too, and there it lies 0.34 eV lower than the closed shell, and so takes its place. Our DFT code then ran HSE06 on both spins, each held at its own structure in r²SCAN. The higher spin's energy is VASP's for the closed shell plus our DFT code's difference, and its atoms' spins are our DFT code's, by Hirshfeld's partition. In HSE06 the triplet at −1 is 0.69 eV lower than the closed shell, and takes its place. No state with opposed spins and no net moment was sought.", "Each charge's spin was chosen at a k-point that splits degenerate levels, and in PBEsol unless another came close there or a triplet was run as above, so a higher one may be the true one. Only the nearest neighbours are listed, so longer bonds may be left out.", "HSE06 often makes so wide a gap too narrow, by a few tenths of an eV or, in the widest, by over 2 eV, so levels may lie further from one edge or both than is given, and one just inside the true gap may be missed.", "The remaining notes are on the crystal's structure and ground state.", "Learned potentials relaxed some other structures of this formula and put them higher, and DFT didn't calculate them, so one may still be lower."]}, "run_times": {"this_property": ["Our DFT code, r²SCAN single point (9 atoms, 81 k-points): 6 s on 4 vCPUs (AMD EPYC).", "Our DFT code, HSE06 single point with band energies (9 atoms, 4×4×4 k-mesh, bands at 2 k-points): 26 s on 16 vCPUs (AMD EPYC).", "Our DFT code, r²SCAN single point with band energies (9 atoms, 180 k-points, bands at 4 k-points): 10 s on 4 vCPUs (AMD EPYC).", "Our DFT code, r²SCAN DFPT Γ-point phonons, permittivity and Born charges with their ground state (9 atoms, 81 k-points, further k-points of its own for the field's response): 18 s on 16 vCPUs (AMD EPYC).", "pydefect, finite-size charge corrections, 14 runs: 2 to 4 s each on 4 vCPUs (AMD EPYC), summing to 46 s.", "Our DFT code, r²SCAN relaxation of a supercell's atoms, to compare its spins, 2 runs (72 atoms, 1 k-point): 73 s (4 steps) and 5.2 min (spin-polarised, 8 steps) on 4 vCPUs (Intel Xeon).", "Our DFT code, HSE06 single point of a supercell, to compare its spins, 2 runs (72 atoms, 1 k-point): 10 min and 14 min (spin-polarised) on 4 vCPUs (Intel Xeon).", "Its runs, timed or not, include those on the perfect crystal, and the semilocal search for the defect's structures."]}}